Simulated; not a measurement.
{"formula": "SnS2", "space_group": "R-3m", "property": "point defect", "of": {"defect": "Ga on Sn's site", "site": ["Sn", "6c", 0, 0, 0.4445]}, "method": {"name": "r²SCAN+rVV10 supercell at one k-point, searched from several starting structures in PBEsol, corrected for its size, and set against HSE06's band edges", "program": "VASP 6.6.1, with our DFT code for the band edges and the permittivity, and pydefect 0.10.1 for the correction", "known_error": "Twenty-four acceptors' levels were 0.26 eV from measured ones on average, and mostly too deep, and localised holes were up to 0.8 eV too deep; formation energies were 0.5 eV off for Schottky and Frenkel pairs, nearly all in halides, and a like calculation of neutral oxygen vacancies was 0.8 eV off."}, "notes": ["Charges from +1 to −1 were calculated, in a supercell of 63 atoms whose images lie 9.7 Å apart. There, at one mean-value k-point, away from Γ, VASP relaxed twelve defect structures with PBEsol, and then, with r²SCAN+rVV10, the best at each charge that the defect held. A relaxation stops, often at its first step in the second functional, once it is predicted to gain under 4 meV more in the first or 8 meV in the second, and that gain is counted. One that runs out of steps may have up to 50 meV left. The size correction (after Kumagai and Oba) uses a static permittivity of 5.6 to 16.9 by axis. Of two sites it is on the one that is lowest at a charge of −1, by 0.03 eV in PBEsol. Its other charges were started only there, and on another site its levels may differ.", "The remaining notes are on the crystal's structure and ground state.", "The gap in r²SCAN+rVV10 is typically 20 to 30% too narrow, by our tests."], "caution": "Some of these results are doubtful; see the notes after them.", "structure": {"cell": {"a": 3.661, "c": 53.699}, "sites": [["Sn", "3a", 0, 0, 0], ["Sn", "6c", 0, 0, 0.4445], ["S", "6c", 0, 0, 0.1385], ["S", "6c", 0, 0, 0.2494], ["S", "6c", 0, 0, 0.3606]], "relaxed_in": "r²SCAN+rVV10", "starting_structure": "a calculated one from the Materials Cloud three-dimensional crystals database, as copied in the data set Massive Atomic Diversity"}, "values": {"host_band_gap_eV": 2.27, "stable_charges": [1, 0, -1], "transition_levels": [{"charges": "+1/0", "above_valence_band_eV": null, "below_conduction_band_eV": null}, {"charges": "0/-1", "above_valence_band_eV": 0.69, "below_conduction_band_eV": 1.57, "kind": "hole localised at the defect"}], "formation_energy_with_fermi_level_at_valence_band_top_eV": {"+1": 1.12, "0": 1.54, "-1": 2.24}, "formation_energy_with_fermi_level_in_mid_gap_eV": 1.1, "growth_for_these_energies": {"favours_the_defect": "most", "chemical_potentials_from_elements_at_0_K_eV": {"Ga": -2.04, "Sn": -1.56}, "in_equilibrium_with": ["elemental S", "solid Ga₂S₃ from the Materials Project"]}, "unpaired_electrons": {"+1": 0, "0": 1, "-1": 0}, "capture_of_a_carrier": {"charge_before": 0, "captures": "electron", "zero_phonon_line_eV": 1.57, "relaxation_energy_eV": 0.51, "mean_phonon_energy_meV": 26, "huang_rhys_factor": 19.4, "classical_barrier_to_nonradiative_capture_eV": 0.55, "emission_peak_if_radiative_eV": 1.06, "emission_width_at_300_K_eV": 0.4}}, "ground_state": {"method": "r²SCAN+rVV10", "program": "our DFT code", "energy_above_hull_meV_per_atom": 0, "magnetic_order": "none"}, "notes_on_the_results": {"notes": ["Aligned by the mean electrostatic potential, HSE06's valence-band top lies 0.39 eV below r²SCAN+rVV10's, and its conduction-band bottom 0.19 eV above r²SCAN+rVV10's, whose gap is 1.69 eV with the supercell's settings. These values leave out spin–orbit coupling, which hardly changes the ground state's gap. Unless it is said below, a deep level stays put while those edges move, so its depth changes by that edge's shift.", "The level (+1/0) isn't settled, since if the localised hole comes out too deep, it comes out too near the valence band. The crossing (+1/−1) doesn't depend on that, and lies 0.56 eV above the valence-band top. At the level (0/−1) the hole is localised on a pair of S that were 3.53 Å apart. Its energy is taken from the orbital that it empties, in the distorted cell with that orbital filled, since r²SCAN would spread it out, and moves with the valence-band top from r²SCAN to HSE06.", "At a charge of −1, it has 6 S at 2.49 to 2.52 Å, where Sn had 6 S at 2.57 Å. At a charge of +1, it has 6 S at 2.24 to 2.77 Å, where Sn had 6 S at 2.57 Å, and lies 0.6 Å off the site, and 2 S atoms have moved 0.7 to 0.8 Å towards the defect's site, and two S have formed a bond of 2.16 Å. At a charge of 0 the defect has the localised hole. It is shared by two S, which close from 3.53 to 3.26 Å and hold 38% of its orbital each.", "At a charge of 0 the defect can capture an electron from the conduction-band bottom, which frees 1.57 eV. The atoms then move, by 3.1 amu^½ Å in mass-weighted distance, and give 0.51 eV to phonons, so the emission peaks at 1.06 eV. Of that relaxation, 0.15 eV is the correction for the cell's size, mostly for the ions' polarisation beyond it. The motion and its forces are only those within the cell. By the forces that set off that motion, the phonons' mean energy is 26 meV, and so the Huang–Rhys factor is 19. That makes the band 0.27 eV wide at half its height in the cold, and 0.40 eV at 300 K. The two states' parabolas cross 0.55 eV up, which is the classical barrier to capture without light. Any error in HSE06's gap passes into these energies. Stiff modes rule the phonons' mean energy, so the Huang–Rhys factor is a lower bound. In our tests in GaN, this method's emission peaks were 0.15 to 0.9 eV too low.", "These numbers aren't settled, and are only for information. Counted from the valence-band top, the runs put the level (+1/0) at 0.42 eV.", "With the Fermi level less than 0.03 eV below the conduction-band bottom its energy is below zero, so it would form until it had pushed the Fermi level back.", "The charge 0 is stable by only 0.14 eV, which is within this method's error, so it may not be stable at all. This Ga has no valence electron left to give once the defect's charge is −1, so at +1 the further holes are on the host's atoms. Only the nearest neighbours are listed, so longer bonds may be left out."]}, "run_times": {"this_property": ["Our DFT code, r²SCAN single point, 2 runs (9 atoms): 4 s (49 k-points) and 8 s (200 k-points) on 4 vCPUs (AMD EPYC).", "Our DFT code, r²SCAN single point with band energies, 3 runs (9 atoms): from 6 s (49 k-points, bands at 28 k-points) to 8 s (49 k-points, bands at 39 k-points) on 4 vCPUs (AMD EPYC), summing to 21 s.", "Our DFT code, HSE06 single point with band energies (9 atoms, 49 k-points, bands at 2 k-points): 26 s on 16 vCPUs (AMD EPYC).", "Our DFT code, r²SCAN DFPT Γ-point phonons, permittivity and Born charges with their ground state (9 atoms, 100 k-points, further k-points of its own for the field's response): 23 s on 16 vCPUs (AMD EPYC).", "pydefect, finite-size charge corrections, 19 runs: 2 to 6 s each on 4 vCPUs, summing to 57 s.", "Its runs, timed or not, include those on the perfect crystal, and any on an element, but not those behind its hull of competing phases."]}}